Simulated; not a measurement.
{"formula": "RbCoPaS3", "space_group": "Cmcm", "property": "orbital make-up of the electronic states", "method": {"name": "r²SCAN, with Löwdin's projections of the states", "program": "our DFT code", "known_error": "In our tests on 61 crystals, our DFT code and VASP agreed within 0.05 eV on a centre and 1 point on a share nine times in ten, but another choice of orbitals often changes a share by 10 to 60% of itself, and typically moves a centre by 0.1 eV, or by 0.3 for an early metal's d and 0.7 for a metal's p."}, "notes": ["Our DFT code projects the states on free atoms' orbitals, made orthogonal by Löwdin's method, and our own script averages over energy, so counts and shares are approximate.", "A shell's centre is the mean energy of the middle 80% of its filled states, over all its element's atoms, and its marks are the means around their 10% and 90% points. Its count includes its share of the bonds, so a formally empty shell has one too.", "Energies are from the Fermi level, and states are counted down to −12 eV, or −17 for Rb 4p, Pa 6d and S 3p. A shell may have gaps between its marks, so its centre is a mean and needn't be a level. Weight in a distant band can pull a mark far out, and the centre too.", "In reality the 5f states of Pa are much changed by spin–orbit coupling and by correlation, which are left out, so their figures are only a rough guide.", "Densities of states are of both spins, and are converged to about 5%, except beside narrow peaks and in dips. Those at the Fermi level are averaged over about 0.1 eV, so beside a steep edge they take in its tail.", "The empty d shell of Rb isn't projected on, though those of Ca, Sr and Ba are. So the other atoms' figures take in part of that weight, and can read up to about a fifth higher than they would beside one of those three.", "The rest of the states lies in shells that aren't named, such as most elements' outer s, or in no orbital, as between the atoms. Most metals' empty p shells aren't projected on, so their neighbours' counts and shares take in part of that weight.", "The d shell of Pa is wide enough to take in part of the neighbours' states, so its weight in the filled states and at the Fermi level can be too high.", "These states are calculated without spin–orbit coupling, which would split Rb 4p.", "The remaining notes are on the crystal's structure and ground state.", "Few compounds of Pa have been made, so a missing competing phase is likelier than usual.", "A partly filled 5f shell has several states in r²SCAN, and a calculation can end in one that is up to 0.1 eV per atom above the lowest, with another gap and another ranking of the magnetic orders.", "r²SCAN puts the filled 5f levels of protactinium too high and the empty ones too low, which can close a gap, and then makes its magnetic order unreliable.", "Without a U, r²SCAN can turn an insulating sulfide or selenide with moments into a metal, as r²SCAN did GaV₄S₈ in our tests, though most such metals had no gap in HSE06 either.", "r²SCAN can give a metal moments that are too large, or that the real one lacks, and can choose the wrong order.", "r²SCAN puts the magnetic metals Cr, Fe and Co too low in energy beside many of their compounds, so this crystal's energy above the hull may be too high."], "caution": "The crystal's structure or ground state is in some doubt; see the notes after the results.", "values": {"filled_shells": {"Rb 4p": {"electrons_per_atom": 6.0, "centre_eV": -12.08, "lower_mark_eV": -12.4, "upper_mark_eV": -12.0}, "Co 3d": {"electrons_per_atom": 7.7, "centre_eV": -2.46, "lower_mark_eV": -4.7, "upper_mark_eV": -0.9}, "Pa 6d": {"electrons_per_atom": 2.8, "centre_eV": null, "lower_mark_eV": null, "upper_mark_eV": -1.4}, "Pa 5f": {"electrons_per_atom": 1.8, "centre_eV": -1.89, "lower_mark_eV": -4.5, "upper_mark_eV": -0.2}, "S 3p": {"electrons_per_atom": 4.6, "centre_eV": -4.12, "lower_mark_eV": -5.6, "upper_mark_eV": -2.3}}, "states_at_the_fermi_level_per_eV_per_atom": 0.21, "mean_states_per_eV_per_atom_in_ranges_from_the_fermi_level": {"−1.5 to 0 eV": 0.36, "−0.3 to 0 eV": 0.43, "0 to 0.3 eV": 0.21, "0 to 1.5 eV": 1.4}, "shares_at_the_fermi_level_percent": {"Co 3d": 41, "Pa 5f": 29, "Pa 6d": 13, "S 3p": 10, "the rest": 6}, "states_at_the_fermi_level_per_eV_per_atom_of_its_element": {"Co 3d": 0.53, "Pa 6d": 0.17, "Pa 5f": 0.38, "S 3p": 0.044}}, "structure": {"cell": {"a": 3.835, "b": 15.104, "c": 10.115}, "sites": [["Rb", "4c", 0, 0.2602, 0.25], ["Co", "4c", 0, 0.5315, 0.25], ["Pa", "4a", 0, 0, 0], ["S", "4c", 0, 0.9399, 0.25], ["S", "8f", 0, 0.3801, 0.5671]], "relaxed_in": "r²SCAN", "starting_structure": "a calculated one from the Alexandria database"}, "ground_state": {"method": "r²SCAN", "program": "our DFT code", "energy_above_hull_meV_per_atom": 11, "magnetic_order": "ferrimagnetic", "kind_of_order_is_decided_in_this_method": false}, "notes_on_the_results": {"notes": ["Part of Pa 6d lies far down, among the s bands, which pull its lower mark down to −13.8 eV, and can pull its centre too, which comes out at −5.39 eV, so neither is given as a value.", "Within 1.5 eV of the Fermi level the density of states, per eV and atom and averaged over about 0.1 eV, is highest (2.62) at +1.15 eV. Within 1.5 eV of the Fermi level it is lowest (0.14) at −0.50 eV.", "The remaining notes are on the crystal's structure and ground state.", "The ground state's moments on protactinium are the spins alone, without the orbital moments that spin–orbit coupling brings. The real moments on protactinium, and their order, may be quite different, or they may vanish.", "The magnetic order is undecided, since the lowest states are too close to rank with confidence."]}, "run_times": {"this_property": ["Our DFT code, r²SCAN single point with density of states (12 atoms, 400 k-points, 2,268-point k-mesh for the density of states, spin-polarised): 2.1 min on 16 vCPUs (AMD EPYC)."]}}